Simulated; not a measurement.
{"formula": "Sr3Rh2Zn2", "space_group": "Pbcm", "property": "Bader charges", "method": {"name": "r²SCAN, with Bader's analysis of the density", "program": "our DFT code", "known_error": "In our tests on over 100 crystals, our DFT code's and VASP's mean charges of an element differed by 0.01 e in the median, and by about 0.3 e at most, in perchlorates, where our DFT code's match a calculation with all the electrons."}, "notes": ["Sites are numbered by element in the order of the structure's list, and are given only where an element's atoms differ by 0.05 e or more.", "A Bader charge is not an oxidation state: in a salt it's usually smaller, and in an alloy it also counts how the atoms share the space.", "Our own script averages the atoms' charges, and gives any maximum of the density on a bond between two like atoms of a non-metal or metalloid to those atoms.", "Electrons between the atoms, as in an electride, count as an atom's unless the density has a maximum there."], "values": {"mean_charges_e": {"Sr": 1.23, "Rh": -1.37, "Zn": -0.48}, "charges_of_unlike_sites_e": {"Zn1": -0.16, "Zn2": -0.8}, "mean_basin_volumes_Å3": {"Sr": 21.2, "Rh": 29.6, "Zn": 25.1}}, "structure": {"cell": {"a": 6.015, "b": 8.161, "c": 14.112}, "sites": [["Sr", "4d", 0.1303, 0.2466, 0.25], ["Sr", "8e", 0.3557, 0.6034, 0.5959], ["Rh", "8e", 0.1392, 0.5274, 0.0903], ["Zn", "4c", 0.0952, 0.25, 0], ["Zn", "4d", 0.3241, 0.5872, 0.25]], "relaxed_in": "r²SCAN", "starting_structure": "a calculated one from the Alexandria database"}, "ground_state": {"method": "r²SCAN", "program": "our DFT code", "energy_above_hull_meV_per_atom": 34, "magnetic_order": "none"}, "run_times": {"this_property": ["Our DFT code, r²SCAN single point with Bader charges (28 atoms, 126 k-points): 48 s on 16 vCPUs (Intel Xeon)."]}}